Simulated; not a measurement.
{"formula": "CaFeTeO6", "space_group": "P312", "property": "band gap", "method": {"name": "HSE06, without phonons or spin–orbit coupling, but for the values that name the coupling", "program": "dft", "known_error": "In our tests on 44 magnetic insulators of 3d metals, HSE06 missed the measured gap, mostly an edge of absorption, by 0.7 eV on average, and was usually too wide."}, "notes": ["The least direct gap is taken within one spin.", "HSE06 can hold up moments and open a false gap in a compound that is really a metal, as many with one d electron or a mixed valence are.", "That is with the moments along c, and is only an estimate, since a magnet's band edges may be other states in the two methods.", "The remaining notes are on the crystal's structure and ground state.", "r²SCAN+U can choose the wrong magnetic order, or give one to a crystal that really has none."], "caution": "The crystal's structure or ground state is in some doubt; see the notes after the results.", "structure": {"cell": {"a": 5.108, "c": 5.048}, "sites": [["Ca", "1a", 0, 0, 0], ["Fe", "1d", "1/3", "2/3", 0.5], ["Te", "1f", "2/3", "1/3", 0.5], ["O", "6l", 0.3739, 0.0032, 0.7125]], "relaxed_in": "r²SCAN+U (U = 2.5 eV on Fe)", "starting_structure": "a calculated one, made by putting other elements into a structure from the Materials Project or the Crystallography Open Database and relaxing it with the learned potential PET-OMat"}, "values": {"band_gap_eV": 1.62, "gap_type": "indirect", "valence_top_at": "A", "conduction_bottom_at": "L", "least_direct_gap_eV": 1.77, "least_direct_gap_at": "L", "band_gap_with_spin_orbit_eV": 1.62, "sizes_of_the_largest_moments_within_atomic_spheres_μB": {"Fe": 3.36, "O": 0.11}}, "ground_state": {"method": "r²SCAN+U", "program": "dft", "energy_above_hull_meV_per_atom": 33, "band_gap_eV": 0.49, "band_gap_with_spin_orbit_eV": 0.49, "magnetic_order": "ferromagnetic", "kind_of_order_is_decided_in_this_method": false}, "notes_on_the_results": {"notes": ["Both edges belong to the majority spin.", "Spin–orbit coupling doesn't change the gap in r²SCAN+U on this structure, and so is taken not to change HSE06's.", "The remaining notes are on the crystal's structure and ground state.", "The magnetic order is undecided, since the lowest states are too close to rank with confidence.", "A distortion to a lower symmetry strains the crystal by up to 2.7% and shifts atoms by up to 0.07 Å, which is averaged out in the structure that is given."]}, "run_times": {"this_property": ["HSE06 single point (9 atoms, 4×4×4 k-mesh, spin-polarised): 21 s on 16 vCPUs (AMD EPYC)."]}}